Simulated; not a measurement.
{"step": "O–H + H in a bond of the channel → bare O + H₂, in a cell of charge +1", "site": "a dangling bond on O, backed by one Si", "place": "3.3 Å into the amorphous SiO₂ from interface 1, the Si face, (0001), of 4H-SiC under SiO₂", "stack": "SiO₂ on the polar faces of 4H-SiC", "series": ["H that takes the H off one passivated site (at H191, a dangling bond on O, backed by one Si) in a stack of SiO₂ on the polar faces of 4H-SiC, by that H", "the step X–H + H in a bond of the channel → bare X + H₂, in a cell of charge +1 (X is the site's own atom), at the dangling bonds in a stack of SiO₂ on the polar faces of 4H-SiC"], "model": "The clean cell has 282 atoms and is 11.1 × 11.1 Å in the plane. It repeats 15 Å of 4H-SiC and 11 Å of amorphous SiO₂, with no vacuum. In the plane the 4H-SiC has r²SCAN's lattice constant (a = 3.078 Å). The film is one small, fully bonded network of about 2.2 g/cm³, which stands in for the glass. Interface 1 has 11 Si–O bonds to the film, with one C adatom on three Si. Interface 2 has eight C–Si and three C–O bonds to the film. The cell is one of 48 networks that were annealed by switching bonds under a model of springs, with eight H atoms on chosen sorts of site. The learned potential PET-MAD relaxed the lowest, and r²SCAN chose among eight for a low energy, a clean gap, a small field in the channel and a usual density. The cell was aged until 47 anneals and pushes with PET-MAD proposed nothing that r²SCAN put 0.01 eV lower. r²SCAN then relaxed its atoms and its period. A real interface has many local structures, and this is only one.", "method": "Plane-wave PAW DFT in our DFT code, with waves that fade out about a cutoff of 510 eV and end at 561, the one k-point (¼, ¼, ¼) and 0.01 eV of Gaussian smearing. A model of springs sketched routes for this step, with its possible partners and the sides from which they meet. PET-MAD and another learned potential followed those, and proposed 3 routes. The meta-GGA r²SCAN took a single point at each one's top, and relaxed the ends of each, with all atoms free in a fixed lattice. It ran a climbing-image nudged elastic band of five inner images on 1 of them. The values in the screened hybrid HSE06 and the double range-separated hybrid HISS are single points on r²SCAN's structures. A charge's periodic images are removed by this study's own solution of Komsa and Pasquarello's model for layered dielectrics. A band edge is the bulk's in the same functional, lined up by the potential in its layer. Every functional's start, top and end were solved with a search for lower electronic states. This is one step at one site of one model, and another mechanism can be lower. The energies have no vibrations, tunnelling or temperature.", "known_errors": "Against 10 measured activation energies of H₂'s reaction with dangling bonds and of the H's loss, with zero-point terms, HSE06 was 0.35 eV off on average (16% of their size). That missed our marks, but beat predicting no change between like cases. The others' mean misses were: HISS 0.36 eV (17%), r²SCAN 0.39 eV (18%). At the Si and Ge of a channel, its barriers counted from H₂ in the gas were on average 0.33 eV too low (21%), and its energies to free an H atom 0.48 eV too high (18%). Some of the measured barriers count from H₂ dissolved in the oxide, which could move that first error by 0.1 eV (6%) either way. Those are all in Si, SiGe, SiC or SiO₂, and no other material's, passivant's or step's energy was checked. This stack's HSE06 barrier for holes from 4H-SiC into amorphous SiO₂, at its (0001) face, is 0.64 eV (23%) under the median of 4 laboratories' measurements, which span 1.1 eV. This stack's HSE06 barrier for electrons from the valence edge of 4H-SiC into amorphous SiO₂, at its (0001) face, is 0.72 eV (12%) under one laboratory's measurement. In 162 cases drawn at random, a wider search from another seed found a top over 0.1 eV lower in r²SCAN for 11, by up to 1.05 eV (65% of its barrier). In 124 cases, VASP's r²SCAN barrier on the same structures differed by 0.01 eV on average (0.9%). A site alone was relaxed once from the clean stack's structure, with no search for lower forms. ", "notes": ["In r²SCAN H284 starts on C159 alone, and not midway in a bond.", "In r²SCAN the program warned that an end may lie above its minimum, which would make the barrier from it too low.", "In r²SCAN the end lies under 0.03 eV below the top, and so is hardly a minimum.", "In r²SCAN the path from the end has to climb at least 2.22 eV out of a well past the top, which is more than its barrier. So no rate is given that way.", "In r²SCAN the path passes a well of at least 2.22 eV, so it is more than one step, and only one of its tops was climbed.", "In r²SCAN the path dips at least 2.22 eV under its start on that side of the top, so the barrier from that dip is higher.", "The hybrids' values are single points on r²SCAN's path.", "In HSE06, HISS and r²SCAN the top has a hole in the stack's own bands, or on atoms further from the site. Its energy then may depend on this thin cell, so no barrier or reaction energy uses it.", "In HSE06, HISS and r²SCAN the end has a hole in the stack's own bands, or on atoms further from the site. Its energy then may depend on this thin cell, so no barrier or reaction energy uses it."], "conventions": "The reaction energy is the end's less the start's. Each is this route's own local minimum, with the reactants or the products side by side, and their lowest form can lie well under it. Atoms keep their numbers in the clean stack, but for added ones and the site's own H, which follow those, and z runs across the layers. Each near atom is given in one periodic image, so a bond may cross the cell's edge. An IAO charge is an atom's charge in our DFT code's intrinsic atomic orbitals. This thin cell's gap is wider than the bulk's, so it can hold a carrier on atoms that it would leave in a thick layer.", "bonds_in_r²SCAN": {"broken": ["C159–H284", "O190–H283"], "formed": ["Si144–C159", "H283–H284"]}, "eV over the neutral dangling bond alone, H₂ in the gas and a hole at the valence edge of 4H-SiC": {"start": {"HSE06": -3.31, "HISS": -3.7, "r²SCAN": -2.85}}, "paths": {"r²SCAN": {"note": "These energies are of the electronic state that the band followed. With the atoms unmoved, the search for lower states lowered the top by 0.34 eV and the end by 0.31 eV. Only the start, top and end were searched.", "distance_along_it_angstrom": [0.0, 2.59, 4.4, 5.74, 7.83, 10.41, 11.12], "uncorrected_energy_eV": [0.0, -0.47, -0.88, -0.82, -2.22, 3.89, 3.86], "lengths_angstrom": {"Si144–C159": [3.19, 2.08, 1.99, 1.99, 1.94, 1.96, 1.96], "C159–H284": [1.11, 2.74, 3.47, 3.48, 3.7, 4.23, 4.26], "Si166–H284": [2.24, 3.1, 3.38, 3.49, 3.33, 3.46, 3.4], "O190–H283": [0.96, 1.04, 0.97, 0.98, 2.58, 2.61, 3.12], "H283–H284": [3.45, 1.57, 1.6, 1.57, 2.17, 0.76, 0.74]}}}, "hydrogen's_vibrations_in_r²SCAN": {"moving_atoms_with_all_others_held": ["H283", "H284"], "harmonic_modes_per_cm": {"start": [400, 815, 916, 1002, 2784, 3689], "top": ["254i", 386, 467, 541, 657, 3937], "end": [182, 329, 389, 458, 573, 4410]}, "zero_point_energy_to_add_eV": {"barrier": {"H": -0.224, "D": -0.159}, "reverse_barrier": {"H": -0.022, "D": -0.016}, "reaction_energy": {"H": -0.202, "D": -0.143}}}, "electrons_in_HSE06": {"gap of 4H-SiC, eV": 3.13, "start": {"iao_charges": {"H283": 0.41, "H284": 0.27, "O190": -0.84, "C159": -1.06, "Si166": 1.28}}, "top": {"iao_charges": {"H283": 0.03, "H284": 0.03, "O190": -0.5, "C159": -1.04, "Si166": 1.27}, "hirshfeld_spins": {"O190": 0.78}}, "end": {"iao_charges": {"H283": -0.02, "H284": 0.02, "O190": -0.47, "C159": -1.03, "Si166": 1.27}, "hirshfeld_spins": {"O190": 0.84}}}, "ends_in_r²SCAN": {"start": [{"atom": "H283", "bonds_angstrom": {"O190": 0.963}}, {"atom": "H284", "bonds_angstrom": {"C159": 1.112}}, {"atom": "O190", "bonds_angstrom": {"H283": 0.963, "Si200": 1.611}, "bond_angles_degrees": [117.7]}, {"atom": "C159", "bonds_angstrom": {"H284": 1.112, "Si166": 1.881, "Si180": 1.887, "Si175": 1.896}, "bond_angles_degrees": [90.6, 93.5, 94.9, 115.9, 117.1, 126.2]}, {"atom": "Si166", "bonds_angstrom": {"O279": 1.661, "C152": 1.876, "C159": 1.881, "C151": 1.895}, "bond_angles_degrees": [102.7, 103.1, 109.4, 110.7, 113.3, 117.2]}], "end": [{"atom": "H283", "bonds_angstrom": {"H284": 0.741}}, {"atom": "H284", "bonds_angstrom": {"H283": 0.741}}, {"atom": "O190", "bonds_angstrom": {"Si200": 1.58}}, {"atom": "C159", "bonds_angstrom": {"Si166": 1.883, "Si180": 1.885, "Si175": 1.947, "Si144": 1.965}, "bond_angles_degrees": [104.3, 105.3, 108.2, 109.8, 110.2, 118.4]}, {"atom": "Si166", "bonds_angstrom": {"O279": 1.648, "C152": 1.882, "C159": 1.883, "C151": 1.893}, "bond_angles_degrees": [102.9, 106.4, 110.1, 110.4, 113.4, 113.7]}]}, "near_atoms_in_r²SCAN_angstrom": {"start": {"H284": [-1.17, -1.75, -1.86], "H283": [0.16, -1.46, 1.31], "O190": [-0.63, -1.76, 0.86], "O279": [1.13, -1.39, -1.38], "H182": [-2.02, 1.37, -0.87], "O244": [-1.91, 0.5, 1.42], "Si200": [-2.04, -1.12, 1.3], "O281": [1.94, 1.35, 1.21], "C181": [-1.99, 1.29, -1.95], "O226": [2.43, 1.29, -1.46], "O269": [0.98, -0.26, 3.03], "Si219": [2.05, -2.64, -0.84], "Si211": [2.83, 1.92, -0.01], "Si166": [0.71, -1.28, -2.98], "O278": [-3.12, -1.53, 0.18], "Si193": [2.34, 0.47, 2.52], "O267": [2.14, -2.79, 0.77], "Si178": [-0.48, 1.61, -3.25], "C152": [0.99, 0.44, -3.7], "Si175": [-2.34, -0.27, -3.14], "O227": [-2.58, -1.78, 2.69], "Si168": [2.68, 1.0, -3.06], "C159": [-1.12, -1.71, -2.97], "O234": [-1.55, -3.92, -1.48], "Si180": [-1.53, -3.55, -3.08], "C151": [1.89, -2.5, -3.82], "Si167": [3.61, -2.07, -3.13], "Si172": [1.47, -4.22, -3.19], "C157": [-4.04, -1.02, -3.72], "Si144": [-1.08, -1.79, -6.16]}, "top, those over 0.1 Å from the start": {"H284": [0.0, 0.0, 0.0], "H283": [0.05, 0.7, -0.28], "O190": [-0.55, -1.54, 0.91], "O279": [0.9, -1.55, -1.5], "H182": [-2.0, 1.25, -0.89], "O244": [-2.07, 0.55, 1.45], "Si219": [1.94, -2.65, -0.87], "Si166": [0.67, -1.34, -3.12], "Si175": [-2.31, -0.34, -3.22], "C159": [-1.07, -1.77, -3.69], "O234": [-1.51, -3.79, -1.55], "Si144": [-1.08, -1.79, -5.65]}, "end, those over 0.1 Å from the start": {"H284": [0.15, 0.4, -0.22], "H283": [0.03, 1.13, -0.29], "O190": [-0.56, -1.69, 0.89], "O279": [0.88, -1.52, -1.49], "H182": [-2.03, 1.25, -0.89], "O281": [2.01, 1.41, 1.28], "Si219": [1.92, -2.63, -0.86], "Si166": [0.66, -1.33, -3.11], "Si175": [-2.32, -0.33, -3.22], "C159": [-1.08, -1.76, -3.69], "O234": [-1.51, -3.79, -1.55], "Si144": [-1.09, -1.78, -5.65]}}, "other_routes_in_r²SCAN": ["Its start relaxed to quite another structure."], "run_times": ["r²SCAN relaxation in our DFT code (282 atoms): 48 s on 16 vCPUs (AMD EPYC).", "r²SCAN single point with a search for lower states in our DFT code, 6 runs (281 to 283 atoms): 100 to 1,919 s each on 16 vCPUs (AMD EPYC, Intel Xeon).", "sketches of the reaction's routes from a model of springs: 4 s on 2 vCPUs (AMD EPYC).", "searches for saddles and their ends with a learned potential, and not DFT (283 atoms): 123 s on one shared H100.", "r²SCAN single point in our DFT code, 3 runs (283 atoms): 32 to 140 s each on 16 vCPUs (AMD EPYC, Intel Xeon).", "r²SCAN relaxation of a reaction's end in our DFT code, 9 runs (281 to 283 atoms): 72 to 583 s each on 16 vCPUs (AMD EPYC, Intel Xeon).", "search of the reaction's routes with the learned potential PET-MAD (283 atoms): 1,091 s on 16 vCPUs (AMD EPYC).", "r²SCAN elastic band in our DFT code (283 atoms): 2,660 s on 16 vCPUs (AMD EPYC 9755).", "HSE06 single point with a search for lower states in our DFT code, 5 runs (281 to 283 atoms): 1,488 to 2,757 s each on 32 vCPUs (AMD EPYC, Intel Xeon).", "HSE06 single point with a search for lower states in our DFT code (282 atoms): 28 s on one H200.", "HISS single point with a search for lower states in our DFT code, 6 runs (281 to 283 atoms): 533 to 3,593 s each on 32 vCPUs (AMD EPYC, Intel Xeon).", "r²SCAN displacements of hydrogen in our DFT code, 3 runs (283 atoms): 330 to 656 s each on 16 vCPUs (Intel Xeon, Intel Xeon 6975P-C)."]}